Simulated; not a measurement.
{"formula": "TlSmSnBr6", "space_group": "P312", "property": "relaxed structure and formation energy", "method": {"name": "r²SCAN+rVV10", "program": "our DFT code"}, "notes": ["A learned potential took the relaxation's first steps, and DFT finished it. No distortion of lower symmetry was looked for, except any that an order of spins or orbitals brings, so the crystal may be unstable against one.", "The values with spin–orbit coupling rest on a further run, with no atom moved. All the others leave it out. In our tests on six compounds, our DFT code and VASP differed by 0.01 eV per atom on average in the coupling's effect on the formation energy.", "The hull is built from a list of measured and predicted phases of these elements, in the same method. Most of those were relaxed by a learned potential and then loosely by DFT, which in a few left the potential's cell as it was.", "Our list of phases has no other structure of this formula, so none was compared.", "Sm is calculated as trivalent, with its 4f electrons held in the core, so their moment and levels are left out. Its PAW file is pslibrary's, regenerated with an added f projector that was set by agreement with VASP.", "Holding 4f in the core leaves false steps in formation energy from one lanthanide to the next. The energy above the hull mostly cancels these steps. A frozen 4f shell overstates the lanthanides' contraction. In our r²SCAN tests against measured cells, insulators' volumes were typically 2% too large with Pr or Nd and 1 to 2% too small with Dy to Tm, against 0.5% too large with Y, La or Lu. Sm's empty 4f level may really lie below the conduction band, and narrow the gap.", "The gap in r²SCAN+rVV10 is usually too narrow, unless a real 4f level lies inside it.", "With spin–orbit coupling a gap in r²SCAN+rVV10 is usually too narrow, so it needn't be nearer the real one than the gap without.", "Its values with spin–orbit coupling are our DFT code's without it, plus the changes that VASP finds in r²SCAN, since our DFT code can't add it with our PAW files that hold 4f electrons in the core."], "values": {"formation_energy_eV_per_atom": -1.412, "energy_above_hull_meV_per_atom": 59, "band_gap_eV": 3.46, "gap_is_direct": false, "least_direct_gap_eV": 3.58, "density_g_per_cm3": 4.75, "volume_Å3_per_atom": 37.05, "magnetic_order_without_4f_moments": "none", "formation_energy_with_spin_orbit_eV_per_atom": -1.389, "band_gap_with_spin_orbit_eV": 3.19, "least_direct_gap_with_spin_orbit_eV": 3.31, "dimensions_of_bonding": 3, "is_polar": false, "nearest_neighbours_Å": {"Sm–Br": 2.86, "Sn–Br": 2.96, "Tl–Br": 3.27}, "neighbours": {"Tl": "6 Br at 3.27 Å [TlBr₆ octahedron, angles 84 to 94°]", "Sm": "6 Br at 2.86 Å [SmBr₆ octahedron, angles 85 to 96°]", "Sn": "6 Br at 2.96 Å [SnBr₆ octahedron, angles 81 to 96°]", "Br": "1 Sm at 2.86 Å, 1 Sn at 2.96 Å and 1 Tl at 3.27 Å"}, "lowest_mixture_of_other_formulas": [{"formula": "TlSn2Br5", "space_group": "I4/mcm", "share_of_atoms": 0.444, "formation_energy_eV_per_atom": -0.884, "structure_is_from": "the Materials Project"}, {"formula": "SmBr3", "space_group": "Cmcm", "share_of_atoms": 0.333, "formation_energy_eV_per_atom": -2.167, "structure_is_from": "the Materials Project"}, {"formula": "Tl2SmBr5", "space_group": "Pnma", "share_of_atoms": 0.222, "formation_energy_eV_per_atom": -1.6, "structure_is_from": "Alexandria"}], "energy_above_that_mixture_meV_per_atom": 59}, "structure": {"cell": {"a": 7.542, "c": 6.768}, "sites": [["Tl", "1a", 0, 0, 0], ["Sm", "1d", "1/3", "2/3", 0.5], ["Sn", "1f", "2/3", "1/3", 0.5], ["Br", "6l", 0.0108, 0.3728, 0.2564]], "relaxed_in": "r²SCAN+rVV10", "before_relaxation": {"source": "a calculated one from the Alexandria database", "space_group": "P312", "cell": {"a": 7.629, "c": 7.187}, "sites": [["Tl", "1a", 0, 0, 0], ["Sm", "1d", "1/3", "2/3", 0.5], ["Sn", "1f", "2/3", "1/3", 0.5], ["Br", "6l", 0.0121, 0.3711, 0.27]]}}, "notes_on_the_results": {"notes": ["Through its 6 Br, Tl shares corners with 6 Sm and 6 Sn. Through its 6 Br, Sm shares edges with 3 Sn, and corners with 6 Tl. Through its 6 Br, Sn shares edges with 3 Sm, and corners with 6 Tl.", "The formation energy is relative to hcp Tl, rhombohedral Sm, grey Sn and solid Br₂.", "No moments survive from a start with parallel spins.", "The band gap is indirect, from Γ to a point near k = (0.53, −0.24, 0.12). The least direct gap lies at Γ. Here k is in the reciprocal axes of the conventional cell.", "In VASP's r²SCAN, the gap with spin–orbit coupling is 3.24 eV, against 3.51 eV without it. Its band edges weren't searched for again with spin–orbit coupling, so its gap with that may be too wide."], "on_the_method": {"known_error": "On compounds with a large volume per atom in our tests, it missed measured formation enthalpies by 0.06 eV per atom and volumes by 1.7% on average. Its competing phases and elements may have used any of our builds. Put on one zero, their energies agreed within 0.13 meV per atom in nine of ten, but about one magnetic run in fifty ended in another state."}}, "run_times": {"relaxation_and_ground_state": ["The learned potential PET-OMat, first guess at the structure, which DFT may not use (9 atoms): 7 s on 4 vCPUs (Intel Xeon).", "Our DFT code, r²SCAN+rVV10 single point (9 atoms, 36 k-points, spin-polarised): 22 s on 4 vCPUs (Intel Xeon).", "Our DFT code, r²SCAN+rVV10 relaxation (9 atoms, 36 k-points, 6 steps): 31 s on 4 vCPUs (Intel Xeon).", "Our DFT code, r²SCAN+rVV10 relaxation (9 atoms, 150 k-points, 2 steps): 9 s on 16 vCPUs (Intel Xeon).", "Our DFT code, r²SCAN+rVV10 single point with band energies, 5 runs (9 atoms, 36 k-points): from 12 s (bands at 5 k-points) to 36 s (bands at 38 k-points) on 4 vCPUs (Intel Xeon), summing to 96 s."]}}